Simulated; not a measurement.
{"formula": "NaPtCl5", "space_group": "C2/c", "property": "orbital make-up of the electronic states", "method": {"name": "r²SCAN+rVV10, with Löwdin's projections of the states", "program": "our DFT code", "known_error": "In our tests on 61 crystals, our DFT code and VASP agreed within 0.05 eV on a centre and 1 point on a share nine times in ten, but another choice of orbitals often changes a share by 10 to 60% of itself, and typically moves a centre by 0.1 eV, or by 0.3 for an early metal's d and 0.7 for a metal's p."}, "notes": ["Our DFT code projects the states on free atoms' orbitals, made orthogonal by Löwdin's method, and our own script averages over energy, so counts and shares are approximate.", "A shell's centre is the mean energy of the middle 80% of its filled states, over all its element's atoms, and its marks are the means around their 10% and 90% points. Its count includes its share of the bonds, so a formally empty shell has one too.", "Energies are from the valence-band top, and states are counted down to −12 eV, or −17 for Cl 3p. A shell may have gaps between its marks, so its centre is a mean and needn't be a level. Weight in a distant band can pull a mark far out, and the centre too.", "The shares of the highest filled and the lowest empty state are means over any states that are degenerate with them. Those within 0.3 eV can differ, since a flatter band nearby can outweigh that state.", "The rest of the states lies in shells that aren't named, such as most elements' outer s, or in no orbital, as between the atoms. Most metals' empty p shells aren't projected on, so their neighbours' counts and shares take in part of that weight.", "These states are calculated without spin–orbit coupling, which would split Pt 5d."], "caution": "The crystal's structure or ground state is in some doubt; see the notes after the results.", "structure": {"cell": {"a": 7.558, "b": 10.972, "c": 8.315, "beta": 109.03}, "sites": [["Na", "4e", 0, 0.3847, 0.25], ["Pt", "4a", 0, 0, 0], ["Cl", "4e", 0, 0.0964, 0.25], ["Cl", "8f", 0.1256, 0.1857, 0.6203], ["Cl", "8f", 0.197, 0.4264, 0.9518]], "relaxed_in": "r²SCAN+rVV10", "starting_structure": "a calculated one from the Alexandria database"}, "values": {"filled_shells": {"Pt 5d": {"electrons_per_atom": 8.0, "centre_eV": -4.11, "lower_mark_eV": -5.9, "upper_mark_eV": -1.0}, "Cl 3p": {"electrons_per_atom": 5.4, "centre_eV": -2.46, "lower_mark_eV": -5.5, "upper_mark_eV": -0.7}}, "shares_within_0.3_eV_of_the_valence_band_top_percent": {"Cl 3p": 86, "Pt 5d": 13, "the rest": 1}, "shares_within_0.3_eV_of_the_conduction_band_bottom_percent": {"Cl 3p": 49, "Pt 5d": 43, "the rest": 8}, "shares_of_the_highest_filled_state_percent": {"Cl 3p": 86, "Pt 5d": 14}, "shares_of_the_lowest_empty_state_percent": {"Cl 3p": 47, "Pt 5d": 45, "the rest": 9}}, "ground_state": {"method": "r²SCAN+rVV10", "program": "our DFT code", "energy_above_hull_meV_per_atom": 59, "magnetic_order": "none"}, "notes_on_the_results": {"notes": ["The remaining notes are on the crystal's structure and ground state.", "The crystal's relaxation moved far from the starting structure.", "The crystal's strongest bonds, judged by their lengths, formed layers before its relaxation, and now form a three-dimensional network.", "In our tests on compounds of Rh, Ir, Pd, Pt or Au with oxygen or a halogen, so narrow a gap in r²SCAN+rVV10 was typically 45 to 65% narrower than HSE06's, which may itself be too wide."]}, "run_times": {"this_property": ["Our DFT code, r²SCAN+rVV10 single point with density of states (14 atoms, 100 k-points, 700-point k-mesh for the density of states): 16 s on 16 vCPUs (AMD EPYC)."]}}